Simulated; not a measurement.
{"formula": "KBaOsO4", "space_group": "I4mm", "property": "effective masses", "method": {"name": "r²SCAN without spin–orbit coupling or phonons, as the bare bands' conductivity masses, averaged over each edge's carriers at 300 K", "program": "The DFT code and BoltzTraP2 26.3.1", "known_error": "We have no test on magnets or on bands as narrow as its holes', whose masses depend strongly on the functional, and whose real carriers often hop as small polarons."}, "notes": ["A carrier's mass is the harmonic mean over directions.", "The distance to the next band is the least at one k-point, among the states within 0.1 eV of the edge.", "Spin–orbit coupling on its heavy atoms can change the masses markedly.", "The moments are held in their order, which a real crystal may have lost at 300 K. Another order, even of nearly the same energy, can halve or double a heavy mass.", "Values are capped at 50 mₑ. A heavier mass is only rough, and the interpolation's noise can make it far too light.", "The remaining notes are on the crystal's structure and ground state.", "The magnetic orders were compared without spin–orbit coupling, which is strong on Os, and can change which is lowest.", "r²SCAN can choose the wrong magnetic order, or give one to a crystal that really has none."], "caution": "Some of these results are doubtful; see the notes after them.", "structure": {"cell": {"a": 3.925, "c": 13.407}, "sites": [["K", "2a", 0, 0, 0], ["Ba", "2a", 0, 0, 0.3027], ["Os", "2a", 0, 0, 0.6438], ["O", "2a", 0, 0, 0.5005], ["O", "2a", 0, 0, 0.7945], ["O", "4b", 0, 0.5, 0.15]], "relaxed_in": "r²SCAN", "starting_structure": "a calculated one from the Alexandria database"}, "values": {"electron_mass_mₑ": 0.84, "electron_masses_by_direction_mₑ": {"in the ab plane": 0.56, "along c": "over 50"}, "electron_density_of_states_mass_mₑ": 3.3, "effective_density_of_conduction_states_at_300_K_per_cm3": 1.5e+20, "distance_to_the_next_conduction_band_of_its_spin_eV": 0.37, "hole_mass_mₑ": 4.0, "hole_masses_by_direction_mₑ": {"in the ab plane": 3.0, "along c": 13}, "hole_density_of_states_mass_mₑ": 6.8, "effective_density_of_valence_states_at_300_K_per_cm3": 4.4e+20, "distance_to_the_next_valence_band_of_its_spin_eV": 0.0}, "ground_state": {"method": "r²SCAN", "program": "dft", "energy_above_hull_meV_per_atom": 3, "magnetic_order": "antiferromagnetic"}, "notes_on_the_results": {"notes": ["Electrons: 0.56 mₑ in the ab plane and 390 along c, with a harmonic mean of 0.84. Their density-of-states mass, with all bands and valleys, is 3.29 mₑ. At the edge's own wavevector, the next band of its spin lies 0.46 eV higher. Among the states within 0.1 eV of the edge, that vertical distance falls to about 0.37 eV.", "The gap of these bands, 0.84 eV, is well under HSE06's, 2.12, so their edges may be other states than the real ones, or have other shapes.", "The magnetic cell is twice as large as the crystal's primitive cell. That folds the bands, so the next band can be the same one, brought from another wavevector.", "The remaining notes are on the crystal's structure and ground state.", "Without a U, the gap in r²SCAN of a compound with moments on an open d shell can be several times too narrow."]}, "run_times": {"this_property": ["r²SCAN single point with band energies, 6 runs (14 atoms, 200 k-points, spin-polarised): from 16 s (bands at 60 k-points) to 88 s (bands at 284 k-points) on 16 vCPUs, summing to 4.4 min.", "BoltzTraP2, band interpolation and Boltzmann transport (14 atoms, 12 bands, 690 irreducible k-points): 46 s on 4 vCPUs (AMD EPYC).", "Together these used 73 vCPU-minutes."]}}